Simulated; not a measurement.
{"subject": "Diffusion of one Mn adatom on bare Ge(100), with buckled dimers (p(2×2))", "series": ["Adatoms on bare Ge(100), with buckled dimers (p(2×2)), in which the adatom changes", "Mn adatoms on bare faces of compounds and semiconductors, in which the substrate changes"], "substrate": "The cell has Ge₅₆H₁₆ and one adatom, in 11.31 × 11.31 Å at 90°, and is 25.2 Å high. The slab was cut from the bulk crystal, with 7 atomic layers and an H-capped back. The lowest 2 layers and their H are held. Its lattice constants are r²SCAN+rVV10's. The p(2×2) buckling stands in for the real face's closely related c(4×2). The clean slab was relaxed in each semilocal method, also from one random shake, after which it distorted by up to 0.13 Å in PBEsol (which lowers the cell by 0.02 eV). Each method keeps its own lowest structure, and the others' began from r²SCAN+rVV10's.", "method": {"r²SCAN+rVV10": "Plane-wave PAW in the DFT code, with a cutoff of 510 eV (the middle of a smooth one), 2 × 2 k-points shifted off Γ, Gaussian smearing of 0.01 eV extrapolated to zero, and a dipole correction. Spin is collinear, with a free moment. Each site and saddle is converged to 0.03 eV/Å on DFT's own forces, and each saddle's DFT curvature along its path is negative or nearly zero, unless a doubt says otherwise. Forces had an SCF tolerance of 1e-6 eV an atom, which is looser than the default. Each energy had the default, and the program's search for lower electronic states.", "rev-vdW-DF2": "Converged in the same way in the same cell, with a cutoff of 510 eV. r²SCAN+rVV10's points didn't give its barriers, so it had a search of its own, from those paths.", "PBEsol": "Converged in the same way in the same cell, with a cutoff of 510 eV. r²SCAN+rVV10's points didn't give its barriers, so it had a search of its own, from those paths.", "HSE06+D3(BJ)": "Single points on r²SCAN+rVV10's structures, at 510 eV, with the search for lower electronic states. D3 has its published weights, under which its coefficients can jump along a path, so the barriers are HSE06's without it. Only each route's highest saddle was repeated.", "search": "The learned potential PET-OMat-S v1.0.0, corrected to this case's 820 r²SCAN+rVV10 points, proposed the structures. From 19 unlike places it found 36 sites and traced 140 paths between sites. Exchange with the surface's atoms isn't covered. Every energy here is DFT's, but which sites a saddle joins, and the stability of each point in other directions, rest on that corrected potential. One more round let routes stop at minima beneath the surface that lie above the lowest site, and gave no clearly lower route on the corrected potential.", "left_out": "The energies have no zero-point or thermal part, and no spin–orbit coupling. The cell is neutral, and the surface has no defects but those named."}, "known_errors": ["Against 87 measured barriers on flat faces, mostly of metals, r²SCAN+rVV10's median error is 26% (0.08 eV), more often too high than too low, which misses our mark of 20%. Between cases that share an adatom or a substrate and differ by over 0.1 eV, it has the right order in 169 of 186 pairs, with a mean error of 47% of the mean difference. The measurements have errors too, and those of different laboratories sometimes differ severalfold. Only 9 of them aren't on metals (Ge(001), Si(001), TiO2(110), graphene), and there the median error is 31% (0.09 eV), or 26% in PBEsol.", "Against 26 measured adsorption energies of metal atoms, nearly all on metals, r²SCAN+rVV10's median error is 26% (0.53 eV; always guessing the measured median gives 15%), and it binds too strongly in 21. That misses our mark of 10%.", "A harder search from other starts, begun on another potential, was made for 19 random cases of this sort (4 slower ones, on the less symmetric faces above all, had not ended, and may do worse). It changed 1 of 18 barriers by over 0.03 eV (+0.12 eV), and 3 more had a value in only one of the searches. Rearranged structures are only met by chance, and it met one over 0.1 eV below the usual search's lowest in 4 of those cases. In one its lowest site was 0.1 eV (3%) lower.", "Thicker or wider slabs of this sort weren't tried with an adatom."], "meanings": "An adsorption energy is from the clean slab and the free atom, and is negative where the atom binds. A barrier for hopping is the highest saddle on the lowest route that was found from the adatom's lowest site to a copy of it, less that site's energy. A structure counts as rearranged, and not as a site, if an atom of the slab has left its place, or if the adatom lies over 2 Å below where it would touch the slab from above (by covalent radii).", "doubts": ["Some of these results are doubtful; see the notes after them."], "energies_eV": {"adsorption energy": {"r²SCAN+rVV10": -2.755, "rev-vdW-DF2": -2.638, "PBEsol": -3.209, "HSE06+D3(BJ)": -2.414}}, "not_found": ["rev-vdW-DF2 has no barrier for hopping in the easiest direction, as its search ended with no route whose site and highest saddle it had both matched to converged ones.", "PBEsol has no barrier for hopping in the easiest direction, as its search ended with no route whose site and highest saddle it had both matched to converged ones.", "The barrier for hopping in the easiest direction isn't given in r²SCAN+rVV10 and HSE06, as r²SCAN+rVV10's lowest route runs below the site from which it starts, by 0.15 eV on the corrected potential (though DFT converged no well as deep), so the atom may be trapped on the way. That route's top lies 0.29 and 0.39 eV above the site.", "The barrier for hopping in any other direction isn't given in r²SCAN+rVV10 and HSE06, as r²SCAN+rVV10's lowest route runs below the site from which it starts, by 0.19 eV on the corrected potential (though DFT converged no well as deep), so the atom may be trapped on the way. That route's top lies 0.30 and 0.39 eV above the site."], "agreement_between_methods": ["The adsorption energy spans 0.795 eV among these 4 methods, or 29% of their mean size.", "They agree on the sign of each energy that more than one of them gives."], "sites_and_saddles_in_r²SCAN+rVV10": {"lowest site": {"nearest_neighbours_A": "1 Ge at 2.56, 1 Ge at 2.79, 2 Ge at 2.88, 2 Ge at 2.92, 2 Ge at 2.97", "height_over_the_clean_slab's_outermost_atom_A": -0.97, "most_displaced_atom_of_the_slab": "Ge, by 0.96 Å, with its neighbours 2 Ge at 2.55, 1 Mn at 2.56, 1 Ge at 2.72 Å", "adatom's_Bader_charge_e": 0.88, "adatom's_Hirshfeld_moment_muB": 4.41, "cell's_moment_muB": 5.0, "highest_filled_and_lowest_empty_level_at_the_sampled_k_points_from_the_vacuum_eV": {"r²SCAN+rVV10": [-5.01, -4.55], "HSE06+D3(BJ)": [-5.08, -4.33]}, "atoms_around_the_adatom_A": "Mn 0.00 0.00 0.00; Ge 1.68 -1.69 0.94; Ge -1.86 1.86 0.95; Ge -1.48 -1.42 -2.02; Ge 1.42 1.48 -2.02; Ge 2.85 -0.03 -0.61; Ge 0.03 -2.85 -0.61; Ge -2.89 0.17 -0.70; Ge -0.17 2.89 -0.69; Ge -0.03 0.03 -3.45"}, "saddle of the hop in the easiest direction, whose barrier isn't given": {"energy_over_the_lowest_site_eV": 0.286, "nearest_neighbours_A": "1 Ge at 2.62, 1 Ge at 2.65, 2 Ge at 2.88, 1 Ge at 2.92, 1 Ge at 2.97, 1 Ge at 3.00, 1 Ge at 3.07", "height_over_the_clean_slab's_outermost_atom_A": -0.84, "most_displaced_atom_of_the_slab": "Ge, by 0.95 Å, with its neighbours 1 Ge at 2.51, 1 Ge at 2.54, 1 Mn at 2.62, 1 Ge at 2.76 Å", "adatom's_Bader_charge_e": 0.88, "adatom's_Hirshfeld_moment_muB": 4.44, "cell's_moment_muB": 5.0, "highest_filled_and_lowest_empty_level_at_the_sampled_k_points_from_the_vacuum_eV": {"r²SCAN+rVV10": [-4.98, -4.8], "HSE06+D3(BJ)": [-5.02, -4.64]}, "adatom's_rough_share_of_the_motion_along_the_path": 0.03, "atoms_around_the_adatom_A": "Mn 0.00 0.00 0.00; Ge -1.68 1.84 0.82; Ge 1.84 -1.68 0.87; Ge -2.75 0.21 -0.81; Ge -1.35 -1.37 -2.14; Ge 0.16 -2.82 -0.74; Ge 2.86 -0.03 -0.80; Ge -0.09 2.89 -0.82; Ge 1.51 1.55 -2.18; Ge 0.07 0.08 -3.59"}, "saddle of the hop in another direction, whose barrier isn't given": {"energy_over_the_lowest_site_eV": 0.303, "nearest_neighbours_A": "1 Ge at 2.58, 1 Ge at 2.73, 1 Ge at 2.84, 1 Ge at 2.89, 1 Ge at 2.90, 1 Ge at 2.94, 1 Ge at 2.99, 1 Ge at 3.03", "height_over_the_clean_slab's_outermost_atom_A": -0.91, "most_displaced_atom_of_the_slab": "Ge, by 0.97 Å, with its neighbours 1 Ge at 2.52, 1 Ge at 2.55, 1 Mn at 2.58, 1 Ge at 2.74 Å", "adatom's_Bader_charge_e": 0.88, "adatom's_Hirshfeld_moment_muB": 4.42, "cell's_moment_muB": 5.0, "highest_filled_and_lowest_empty_level_at_the_sampled_k_points_from_the_vacuum_eV": {"r²SCAN+rVV10": [-4.86, -4.58], "HSE06+D3(BJ)": [-4.9, -4.35]}, "adatom's_rough_share_of_the_motion_along_the_path": 0.0, "atoms_around_the_adatom_A": "Mn 0.00 0.00 0.00; Ge -1.66 1.76 0.90; Ge 1.91 -1.73 0.93; Ge -1.36 -1.39 -2.07; Ge -2.80 0.13 -0.69; Ge 0.22 -2.80 -0.72; Ge -0.07 2.84 -0.73; Ge 1.54 1.50 -2.09; Ge 2.94 -0.07 -0.73; Ge 0.09 0.04 -3.52"}, "other site 1": {"energy_over_the_lowest_site_eV": 0.236, "nearest_neighbours_A": "2 Ge at 2.55, 2 Ge at 2.56, 2 Ge at 3.02", "height_over_the_clean_slab's_outermost_atom_A": 0.6, "most_displaced_atom_of_the_slab": "Ge, by 0.83 Å", "adatom's_Bader_charge_e": 0.79, "adatom's_Hirshfeld_moment_muB": 4.19, "cell's_moment_muB": 3.0, "highest_filled_and_lowest_empty_level_at_the_sampled_k_points_from_the_vacuum_eV": {"r²SCAN+rVV10": [-4.84, -4.24]}, "atoms_around_the_adatom_A": "Mn 0.00 0.00 0.00; Ge -2.42 -0.36 -0.73; Ge 2.42 0.36 -0.73; Ge 0.56 2.21 -1.14; Ge -0.56 -2.21 -1.14; Ge -1.39 1.28 -2.35; Ge 1.39 -1.28 -2.35; Ge 0.00 0.00 -3.89"}, "other site 2": {"energy_over_the_lowest_site_eV": 0.237, "nearest_neighbours_A": "1 Ge at 2.50, 1 Ge at 2.54, 1 Ge at 2.59, 1 Ge at 2.82, 1 Ge at 2.94", "height_over_the_clean_slab's_outermost_atom_A": 0.67, "most_displaced_atom_of_the_slab": "Ge, by 0.97 Å, with its neighbours 2 Ge at 2.52, 1 Ge at 2.53 Å", "adatom's_Bader_charge_e": 0.79, "adatom's_Hirshfeld_moment_muB": 4.42, "cell's_moment_muB": 5.0, "highest_filled_and_lowest_empty_level_at_the_sampled_k_points_from_the_vacuum_eV": {"r²SCAN+rVV10": [-4.8, -4.29]}, "atoms_around_the_adatom_A": "Mn 0.00 0.00 0.00; Ge -2.34 -0.40 -0.77; Ge -0.34 -2.41 -0.72; Ge 0.55 2.33 -0.97; Ge 2.20 0.62 -1.64; Ge -1.26 1.24 -2.36; Ge 1.35 -1.55 -2.36; Ge 0.14 -0.01 -3.92"}}, "in_the_other_searches": {"rev-vdW-DF2": {"lowest site": {"nearest_neighbours_A": "2 Ge at 2.42, 2 Ge at 2.44, 2 Ge at 2.53, 1 Ge at 2.67", "size_of_the_adatom's_moment_muB": 2.85}}, "PBEsol": {"lowest site": {"nearest_neighbours_A": "2 Ge at 2.38, 1 Ge at 2.41, 1 Ge at 2.42, 2 Ge at 2.49, 1 Ge at 2.71", "size_of_the_adatom's_moment_muB": 2.81}}}, "clean_surface": {"band_edges_on_a_Γ_centred_2x2_mesh_from_the_vacuum_eV": {"r²SCAN+rVV10": [-4.95, -4.65], "HSE06+D3(BJ)": [-5.05, -4.41]}, "the_same_at_the_k_points_of_the_adatom's_runs,_which_can_miss_the_edges": {"r²SCAN+rVV10": [-5.0, -4.58], "HSE06+D3(BJ)": [-5.1, -4.34]}}, "free_atom": {"moment_muB": {"r²SCAN+rVV10": 5.0, "rev-vdW-DF2": 5.0, "PBEsol": 5.0, "HSE06+D3(BJ)": 5.0}}, "notes_on_the_results": {"doubts": ["The search in r²SCAN+rVV10 ended with a site or path that DFT hadn't converged and that might change a barrier.", "The search in rev-vdW-DF2 stopped at its limit of paths or time, with rival routes untraced, so a barrier may be too high.", "The search met a structure in which the atom has gone beneath the surface, or displaced or reacted with its atoms, and which is 0.74 eV lower in rev-vdW-DF2 and 0.88 eV lower in PBEsol. So any barriers are those of a metastable adatom, and the barrier to that structure, which wasn't calculated, may be lower.", "At the lowest site the atom lies within the top layers, with six or more of their atoms around it, so it is no ordinary adatom.", "At the other site 2 an atom far from the adatom has moved by 1.0 Å, so its energy probably depends on the cell's size.", "The methods give the adatom unlike spins at its lowest site, with 4.4 μB in r²SCAN+rVV10, 2.9 μB in rev-vdW-DF2, 2.8 μB in PBEsol and 4.5 μB in HSE06+D3(BJ)."]}, "run_times": ["r²SCAN+rVV10 relaxation of a clean slab (72 atoms): 146 s on 16 vCPUs (AMD EPYC).", "search for sites and paths on the learned potential PET-OMat-S v1.0.0 (73 atoms): 1,732 s on 8 vCPUs (AMD EPYC).", "r²SCAN+rVV10 single points that steer the search in the DFT code, 57 runs (73 atoms): 204 to 1,471 s each on 16 vCPUs (AMD EPYC, AMD EPYC 9755, Intel Xeon, Intel Xeon 6975P-C).", "search for sites and paths on the learned potential PET-OMat-S v1.0.0, corrected to the DFT points so far, 33 runs (73 atoms): 1,086 to 7,753 s each on 16 vCPUs (AMD EPYC, Intel Xeon).", "r²SCAN+rVV10 points that settle a minimum, and its search for lower states, in the DFT code, 3 runs (73 atoms): 562 to 1,668 s each on 16 vCPUs (Intel Xeon).", "r²SCAN+rVV10 points that settle a saddle, and its search for lower states, in the DFT code, 14 runs (73 atoms): 695 to 4,135 s each on 16 vCPUs (AMD EPYC, Intel Xeon).", "r²SCAN+rVV10 single points that steer the search in the DFT code, 91 runs (73 atoms): 12 to 43 s each on one H100.", "r²SCAN+rVV10 points that settle a saddle, and its search for lower states, in the DFT code, 43 runs (73 atoms): 40 to 214 s each on one H100.", "r²SCAN+rVV10 points that settle a minimum, and its search for lower states, in the DFT code, 6 runs (73 atoms): 45 to 89 s each on one H100.", "r²SCAN+rVV10 single point of a clean slab, with the search for lower states, in the DFT code (72 atoms): 133 s on 16 vCPUs (AMD EPYC).", "r²SCAN+rVV10 states of a free atom in the DFT code (1 atoms): 39 s on 8 vCPUs (AMD EPYC).", "r²SCAN+rVV10 single point of a clean slab, for its band edges, in the DFT code (72 atoms): 8 s on one H100.", "rev-vdW-DF2 relaxation of a clean slab, 2 runs (72 atoms): 37 to 147 s each on 16 vCPUs (AMD EPYC).", "rev-vdW-DF2 single point of a clean slab, with the search for lower states, in the DFT code (72 atoms): 95 s on 16 vCPUs (AMD EPYC).", "rev-vdW-DF2 states of a free atom in the DFT code (1 atoms): 78 s on 8 vCPUs (Intel Xeon).", "rev-vdW-DF2 points that settle a saddle, and its search for lower states, in the DFT code, 26 runs (73 atoms): 34 to 190 s each on one H100.", "rev-vdW-DF2 points that settle a minimum, and its search for lower states, in the DFT code, 7 runs (73 atoms): 27 to 73 s each on one H100.", "rev-vdW-DF2 single points that steer the search in the DFT code, 73 runs (73 atoms): 15 to 59 s each on one H100.", "PBEsol relaxation of a clean slab, 2 runs (72 atoms): 24 to 127 s each on 16 vCPUs (AMD EPYC).", "PBEsol single point of a clean slab, with the search for lower states, in the DFT code (72 atoms): 81 s on 16 vCPUs (AMD EPYC).", "PBEsol states of a free atom in the DFT code (1 atoms): 24 s on 8 vCPUs (Intel Xeon).", "PBEsol points that settle a saddle, and its search for lower states, in the DFT code, 33 runs (73 atoms): 31 to 79 s each on one H100.", "PBEsol points that settle a minimum, and its search for lower states, in the DFT code, 10 runs (73 atoms): 30 to 82 s each on one H100.", "PBEsol single points that steer the search in the DFT code, 68 runs (73 atoms): 14 to 32 s each on one H100.", "HSE06+D3(BJ) single point of a clean slab, with the search for lower states, in the DFT code (72 atoms): 41 s on one H200.", "HSE06+D3(BJ) states of a free atom in the DFT code (1 atoms): 58 s on 8 vCPUs (Intel Xeon).", "HSE06+D3(BJ) single point of a clean slab, for its band edges, in the DFT code (72 atoms): 12 s on one H200.", "HSE06+D3(BJ) single points, with the search for lower states, in the DFT code (73 atoms): 126 s on one H100."]}